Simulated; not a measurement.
{"formula": "LiAg2VSe4", "space_group": "I-42m", "property": "refractive index and optical absorption", "method": {"name": "r²SCAN+rVV10 by independent particles, moved to HSE06's gap, without excitons, local fields, phonons or spin–orbit coupling", "program": "dft", "known_error": "In our tests on 54 crystals with direct gaps over 1.2 eV, it missed the refractive index measured below the gap by 3% on average, while Abbe numbers were about a quarter too high, and absorption near the edge was often only half the measured."}, "notes": ["The onsets share the error of HSE06's gap. In our tests on nine compounds of Cu with an early transition metal, HSE06 was usually too wide, by 0.3 eV on average, and in two such oxides of Ag it was within 0.25.", "Coordinates of k are in the reciprocal axes of the conventional cell.", "The remaining notes are on the crystal's structure and ground state.", "r²SCAN+rVV10 puts Cu's and Ag's filled d levels too high, so such a compound's gap is typically 0.6 to 1.1 eV too narrow, and can close."], "structure": {"cell": {"a": 5.867, "c": 11.381}, "sites": [["Li", "2a", 0, 0, 0], ["Ag", "4d", 0, 0.5, 0.25], ["V", "2b", 0, 0, 0.5], ["Se", "8i", 0.2291, 0.2291, 0.3883]], "relaxed_in": "r²SCAN+rVV10", "starting_structure": "a calculated one from the Alexandria database"}, "values": {"refractive_index_at_long_wavelengths": 3.1, "electronic_permittivity": 9.59, "refractive_index_at_589_nm": 3.9, "refractive_index_at_589_nm_by_polarisation": {"across c": 3.69, "along c": 4.31}, "birefringence_at_long_wavelengths": 0.223, "birefringence_at_589_nm": 0.62, "abbe_number": null, "onset_of_direct_absorption_at_1_per_μm_eV": 1.36, "onset_above_band_gap_eV": 0.5, "onset_of_direct_absorption_at_10_per_μm_eV": 1.71, "direct_absorption_at_589_nm_per_μm": 45, "efficiency_of_an_ideal_solar_cell_0.5_μm_thick_by_direct_absorption_percent": 17.8}, "ground_state": {"method": "r²SCAN+rVV10", "program": "dft", "energy_above_hull_meV_per_atom": 73, "magnetic_order": "none"}, "notes_on_the_results": {"notes": ["Every transition is moved up by 0.61 eV, which makes the least direct gap 1.33 eV, as in HSE06. The band gap in HSE06 is 0.86 eV, and without phonons nothing is absorbed between the two.", "The transition across r²SCAN+rVV10's least direct gap, at the zone-boundary point k = (0, 0, 1), is weak: its Kane energy 2|p|²/m is 0.57 eV, as a mean over polarisations (0.85 across c and 0.00 along c). That is summed over the 2 transitions within about 0.03 eV of the lowest. The first transition at that point whose mean Kane energy is 1 eV or more lies 0.92 eV higher.", "Some polarisation reaches 1 per μm at 1.34 eV, and at 1.45 eV all of them do, a spread of 0.11 eV. By axis, it is first reached at 1.34 eV across c and 1.45 eV along c.", "Up to 8 eV, the mean ε₂, smoothed by 0.1 eV, has peaks of 13 at 2.1 eV, 10 at 2.7 eV and 5.6 at 6.9 eV.", "Light of 589 nm lies above the direct gap, so the index there is the real part of a complex one, which we haven't tested and which can change fast with the wavelength. The mean index doesn't rise from 656 nm to 486, where it is 4.17 and 3.22, so it has no Abbe number.", "Sunlight (AM1.5G) offers 52.1 mA/cm² above the band gap of 0.86 eV, of which a film 500 nm thick on a mirror, with no reflection at its front, absorbs 34.0 by direct transitions. With only the radiative loss of a perfect absorber with that gap, a film's efficiency would be 17.8%. With so indirect a gap a real film also absorbs with a phonon's help, as silicon does, and could be far more efficient."]}, "run_times": {"this_property": ["HSE06 single point with band energies (8 atoms, 75 k-points, bands at 4 k-points): 24 s on 16 vCPUs (AMD EPYC).", "HSE06 single point (8 atoms, 75 k-points): 19 s on 16 vCPUs (Intel Xeon).", "r²SCAN+rVV10 single point with independent-particle optics (8 atoms, 200 k-points, 100-point k-mesh for the optics, 101 bands, k·p interpolation between the k-points): 35 s on 4 vCPUs (Intel Xeon).", "r²SCAN+rVV10 single point with independent-particle optics (8 atoms, 200 k-points, 1 k-point for the optics, 18 empty bands): 27 s on 4 vCPUs (Intel Xeon).", "Together these used 16 vCPU-minutes."]}}